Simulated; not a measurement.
{"formula": "MgWO4", "space_group": "P2/c", "property": "a first look at the phonon spectrum and its stability", "method": {"name": "harmonic phonons in a learned potential, starting from the crystal as relaxed in r²SCAN", "program": "the learned potential PET-OMat", "settings": {"potential": "PET-OMat"}, "run_in": "PET-OMat", "by_quantity": ["standard entropy: PET-OMat, harmonic, on a structure that the potential relaxed and DFT didn't, at 298 K", "heat capacity: PET-OMat, harmonic, at constant volume, on a structure that the potential relaxed and DFT didn't, at 298 K", "highest phonon at Γ without LO–TO splitting: PET-OMat, harmonic, on a structure that the potential relaxed and DFT didn't"], "in_general": "The potential, and not DFT, relaxes the crystal. Force constants come from moving each atom in a supercell. A potential has no electric fields or spins, so the LO–TO splitting is missing. In PET-MAD, 14 of 217 non-magnetic crystals known at room temperature have imaginary modes, and nine in ten of the stable ones' entropies lie within 8% of measured ones (CRC Handbook; Robie and Hemingway, 1995). The potential gives the forces, and no DFT is run. Our own scripts relax the crystal, and find the force constants and frequencies at the calculated wavevectors. phonopy interpolates, and the scripts sum over its modes."}, "notes": ["Dispersion: every mode's frequency in cm⁻¹ along three lines from Γ, in the reciprocal axes of the conventional cell, up to the wave that doubles the primitive cell. A point with * is interpolated."], "caution": "Some of these results are doubtful; see the notes after them.", "structure": {"cell": {"a": 4.685, "b": 5.687, "c": 4.923, "beta": 90.5}, "sites": [["Mg", "2e", 0, 0.1712, 0.25], ["W", "2f", 0.5, 0.6827, 0.25], ["O", "4g", 0.243, 0.1229, 0.5995], ["O", "4g", 0.284, 0.3925, 0.0634]], "relaxed_in": "r²SCAN", "starting_structure": "a measured one from the Crystallography Open Database"}, "values": {"has_no_imaginary_phonon_by_a_learned_potential": true, "lowest_optical_phonon_at_Γ_(negative_if_imaginary)_by_a_learned_potential_in_cm⁻¹": 112, "highest_phonon_at_Γ_without_the_LO_shift_by_a_learned_potential_in_cm⁻¹": 864, "lowest_phonon_among_the_waves_that_double_the_cell_(negative_if_imaginary)_by_a_learned_potential_in_cm⁻¹": 69, "most_imaginary_phonon_(negative_or_0_if_there_is_none)_by_a_learned_potential_in_cm⁻¹": 0, "top_of_the_phonon_spectrum_by_a_learned_potential_in_cm⁻¹": 877, "mean_phonon_frequency_by_a_learned_potential_in_cm⁻¹": 393, "ratio_of_the_lowest_phonon_gap's_upper_edge_to_its_lower_(1_if_there_is_no_gap)_by_a_learned_potential": 1.05, "zero-point_energy_by_a_learned_potential_in_meV_per_atom": 73.1, "vibrational_entropy_at_298_K_by_a_learned_potential_in_J/(K·mol_of_atoms)": 17.3, "harmonic_heat_capacity_at_298_K_by_a_learned_potential_in_J/(K·mol_of_atoms)": 18.3}, "notes_on_the_results": {"notes": ["Harmonic phonons in the learned potential PET-OMat, which learned PBE, from moving each atom in a supercell at least 13 Å across. The potential itself relaxed the crystal, to 11.45 Å³ per atom, and every value here is for that structure, which DFT didn't relax. The potential has no electric fields, so a polar insulator's LO–TO splitting is missing, and the top of its spectrum may be too low. PET-OMat learned the oxides and fluorides of W with a Hubbard U.", "Stability: no mode is imaginary at the wavevectors that were calculated. Between them the interpolation dips to 12i cm⁻¹ in a few modes, which is probably its own error.", "At Γ the optical modes are at 112, 154, 191, 197, 212, 240, 248, 256, 269, 278, 291, 297, 305, 324, 332, 333, 346, 352, 379, 411, 434, 461, 499, 504, 530, 545, 645, 649, 669, 743, 771, 816 and 864 cm⁻¹. The whole spectrum's top is 877 cm⁻¹.", "On the zone's boundary, where a wave doubles the cell, the lowest mode at each point is 69 cm⁻¹ at q = (0, 1/2, 0), 84 cm⁻¹ at q = (1/2, 0, 0), 91 cm⁻¹ at q = (1/2, 1/2, 0), 91 cm⁻¹ at q = (0, 0, 1/2), 100 cm⁻¹ at q = (0, 1/2, 1/2), 100 cm⁻¹ at q = (1/2, 0, 1/2) and 104 cm⁻¹ at q = (1/2, 1/2, 1/2). The softest has 79% of its kinetic energy on W and 12% on O, and moves the atoms mostly along a. Here q is in the reciprocal axes of the conventional cell.", "Branches, with each element's share of their kinetic energy: 4 from 0 to 140 cm⁻¹ (80% W, 16% O); 32 from 147 to 877 cm⁻¹ (73% O, 18% Mg). The gap between them is 7 cm⁻¹ wide, and the frequency of its upper edge is 1.05 times that of its lower edge.", "The mean frequency is 393 cm⁻¹. By element it is 284 for Mg, 194 for W and 470 for O. At 298 K the root-mean-square displacement along one axis, averaged over all directions, is 0.086 Å for Mg, 0.068 Å for W and 0.084 Å for O. No displacement here counts as a value, and each may be far off, since they rest on the longest waves, which the interpolation makes too soft.", "The zero-point energy is 73.1 meV per atom, and the vibrational free energy, with it, is 50 meV per atom at 298 K, −29 at 600 K and −188 at 1000 K. At 298 K the entropy is 17.3 and the heat capacity at constant volume 18.3 J/(K·mol of atoms), which is 73% of 3R. These leave out anharmonicity, thermal expansion and any part of the electrons or spins.", "Along (ζ, 0, 0), ζ = 0: 0 (×3), 112, 154, 191, 197, 212, 240, 248, 256, 269, 278, 291, 297, 305, 324, 332, 333, 346, 352, 379, 411, 434, 461, 499, 504, 530, 545, 645, 649, 669, 743, 771, 816, 864; ζ = 1/4*: 47, 65, 95, 115, 157, 194, 211, 218, 229, 248, 260, 263, 283, 296, 307, 308, 316, 317, 330, 362, 369, 392, 420, 439, 461, 484, 510, 533, 580, 648, 661, 662, 748, 789, 831, 867; ζ = 1/2: 84, 87, 103, 132, 163, 189, 210, 215, 226, 249, 263, 264, 265, 281, 296, 301, 306, 332, 334, 348, 377, 401, 440, 446, 454, 460, 509, 537, 601, 651, 652, 665, 732, 835, 837, 872.", "Along (0, ζ, 0), ζ = 0: as above; ζ = 1/4*: 32, 49, 80, 105, 161, 164, 207, 229, 251, 260, 261, 270, 273, 288, 291, 311, 311, 338, 347, 365, 374, 380, 408, 435, 452, 494, 519, 532, 548, 651, 671, 689, 739, 769, 831, 873; ζ = 1/2: 69, 77, 93, 116, 147, 171, 210, 234, 260, 262, 264, 269, 280, 281, 296, 297, 314, 337, 356, 360, 390, 397, 404, 438, 446, 487, 525, 537, 550, 651, 674, 735, 739, 766, 858, 875.", "Along (0, 0, ζ), ζ = 0: as above; ζ = 1/4*: 28, 50, 91, 123, 154, 172, 191, 211, 233, 247, 264, 271, 277, 281, 301, 310, 321, 345, 347, 351, 373, 382, 414, 433, 463, 492, 508, 530, 619, 643, 659, 670, 757, 780, 831, 852; ζ = 1/2: 91 (×2), 122 (×2), 158 (×2), 219 (×2), 232 (×2), 258 (×2), 267 (×2), 305 (×2), 334 (×2), 354 (×2), 370 (×2), 434 (×2), 476 (×2), 521 (×2), 650 (×2), 676 (×2), 799 (×2), 840 (×2)."], "on_the_method": {"caveats": ["Stability: no mode is imaginary at the wavevectors that were calculated. Between them the interpolation dips to 12i cm⁻¹ in a few modes, which is probably its own error."]}}, "run_times": {"this_calculation": ["The learned potential PET-OMat, relaxation, and finite-displacement phonons in a supercell (192 atoms, 72 displacements): 39 s on 4 vCPUs (AMD EPYC).", "phonopy, phonon spectrum and thermal properties from given force constants (12 atoms): 2 s on 4 vCPUs (AMD EPYC).", "phonopy, phonon dispersion from given force constants (12 atoms): 1 s on 4 vCPUs (AMD EPYC).", "Together these used 2.8 vCPU-minutes."]}}